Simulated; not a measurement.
{"formula": "Ca3AlP3", "space_group": "Pnma", "property": "point defect", "of": {"defect": "Co on Al's site"}, "method": {"name": "HSE06 supercell at one k-point, with the atoms held where r²SCAN left them after a search in PBEsol, and corrected for its size", "program": "VASP 6.6.1, with our DFT code for the band gap and the permittivities, and pydefect 0.10.1 for the correction", "known_error": "Twelve levels of V to Ni in five semiconductors, none an oxide or halide, lay 0.2 eV too near the valence band on average and up to 0.75."}, "notes": ["Charges from +2 to −4 were calculated, in a supercell of 84 atoms whose images lie 12.0 Å apart. There, at one mean-value k-point, away from Γ, VASP relaxed 36 defect structures with PBEsol, and then, with r²SCAN, the best at each charge that the defect held. A relaxation stops, often at its first step in the second functional, once it is predicted to gain under 4 meV more in the first or 8 meV in the second, and that gain is counted. One that runs out of steps may have up to 50 meV left. The size correction (after Kumagai and Oba) uses a static permittivity of 15.0 to 16.9 by axis.", "An electron that might trap itself beside it wasn't sought. Only the nearest neighbours are listed, so longer bonds may be left out.", "The remaining notes are on the crystal's structure and ground state.", "The gap in r²SCAN is typically 20 to 30% too narrow, by our tests."], "caution": "Some of these results are doubtful; see the notes after them.", "values": {"host_band_gap_eV": 1.56, "stable_charges": [0, -1, -2], "transition_levels": [{"charges": "0/-1", "above_valence_band_eV": 0.14, "below_conduction_band_eV": 1.42}, {"charges": "-1/-2", "above_valence_band_eV": 1.55, "below_conduction_band_eV": 0.01}]}, "structure": {"cell": {"a": 11.985, "b": 4.072, "c": 13.081}, "sites": [["Ca", "4c", 0.0716, 0.25, 0.1043], ["Ca", "4c", 0.2732, 0.25, 0.2902], ["Ca", "4c", 0.3548, 0.25, 0.001], ["Al", "4c", 0.0568, 0.25, 0.7027], ["P", "4c", 0.0414, 0.25, 0.3506], ["P", "4c", 0.0976, 0.25, 0.8822], ["P", "4c", 0.24, 0.25, 0.6271]], "relaxed_in": "r²SCAN", "starting_structure": "a calculated one from the Alexandria database"}, "ground_state": {"method": "r²SCAN", "program": "our DFT code", "energy_above_hull_meV_per_atom": 0, "magnetic_order": "none"}, "notes_on_the_results": {"notes": ["VASP then ran HSE06 on six of the defect's structures and on the perfect cell, with the atoms held. Those are the states that were stable in r²SCAN or might become so, with any other spin that lay lowest in PBEsol but that neither of the two could hold, and the hybrid hasn't tested any other charge. The valence-band top is the perfect cell's highest level, moved by r²SCAN's step from its k-point to the true top, and the gap of 1.6 eV is HSE06's by our DFT code.", "As the Fermi level rises through the gap, the defect's charge goes from 0 to −1, then −2. (0/−1) lies 0.14 eV above the valence-band top and 1.42 eV below the conduction-band bottom. (−1/−2) lies 1.55 eV above the valence-band top and 0.01 eV below the conduction-band bottom. No positive state was found to be stable in the gap (though the crossing (+1/0) lies only 0.05 eV inside the valence band).", "Counting from the valence-band top, the study from r²SCAN's energies, in the same gap, has (+2/+1) at 0.03 eV; (+1/0) at 0.19 eV; (0/−1) at 0.58 eV; (−1/−2) at 1.49 eV.", "At a charge of 0, with four unpaired electrons and 80% of the atoms' spin on one Co, it has 4 P at 2.31 to 2.40 Å, where Al had 4 P at 2.40 to 2.45 Å. At a charge of −1, with three unpaired electrons and 93% of the atoms' spin on one Co, it has 4 P at 2.40 to 2.45 Å, where Al had 4 P at 2.40 to 2.45 Å. At a charge of −2, with two unpaired electrons and 98% of the atoms' spin on one Co, it has 4 P at 2.44 to 2.57 Å, where Al had 4 P at 2.40 to 2.45 Å.", "In HSE06 some of the charge is in a band at a charge of −4, so that state is left out.", "Where Co has a partly filled d or f shell, its levels are less sure, since its structures and spins come from semilocal functionals, and a hybrid too can misplace such a shell. That near the conduction-band bottom, and at so high a charge, (−1/−2) may not lie in the gap at all, given the error of the correction for the cell's size.", "In r²SCAN another spin lay about as low at a charge of +2 and +1. The hybrid may not have been run with that spin, so such a charge may be more stable than it seems here.", "The remaining notes are on the crystal's structure and ground state.", "Learned potentials relaxed some other structures of this formula and put them higher, and DFT didn't calculate them, so one may still be lower."]}, "run_times": {"this_property": ["Our DFT code, r²SCAN single point (28 atoms, 20 k-points): 18 s on 4 vCPUs (AMD EPYC).", "Our DFT code, HSE06 single point (28 atoms, 24 k-points): 2.5 min on 32 vCPUs (AMD EPYC).", "Our DFT code, r²SCAN single point with band energies (28 atoms, 32 k-points, bands at 4 k-points): 25 s on 4 vCPUs (AMD EPYC).", "Our DFT code, r²SCAN DFPT Γ-point phonons, permittivity and Born charges with their ground state (28 atoms, 40 k-points, further k-points of its own for the field's response): 2.8 min on 16 vCPUs (AMD EPYC).", "pydefect, finite-size charge corrections, 47 runs: 2 to 3 s each on 4 vCPUs, summing to 2.1 min.", "Its runs, timed or not, include those on the perfect crystal, and the semilocal search for the defect's structures."]}}